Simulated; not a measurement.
{"formula": "I", "space_group": "Cmce", "property": "the electronic and static permittivities, Born charges and optical vibrations at Γ", "method": {"name": "the dielectric response, starting from the crystal as relaxed in r²SCAN", "program": "our DFT code", "run_in": "r²SCAN", "as_run": ["Our DFT code calculated the response to a field and the vibrations at Γ by perturbation theory in r²SCAN, for the relaxed crystal."], "by_quantity": ["birefringence: r²SCAN, of the electrons alone, at long wavelengths; in size", "refractive index: r²SCAN, of the electrons alone, at long wavelengths"], "in_general": "Perturbation theory gives the electronic permittivity and, except in most magnets, the Born charges. Where it can't take the ground state's functional, another stands in. Harmonic vibrations give the ions' part. Against measurements, r²SCAN's electronic permittivity was typically 5% off (HSE06's 2%), at worst 31% high or 66% low, and the top frequency 3%. Across 120 crystals, r²SCAN's static permittivity was typically 4% off below 20, and 21% above. Our DFT code gives the electrons' response and force constants. A repeat uses VASP. Our own scripts take slopes where runs give only forces or Berry phases, impose symmetry and sum rules, find the modes, and apply Gonze and Lee's formulas.", "caveats": ["In our tests r²SCAN's ε∞ was 7% above measurement in GaAs, but 29% in Cu₂O, whose band edge has d states."]}, "notes": ["Our DFT code calculated the response to a field and the vibrations at Γ by perturbation theory in r²SCAN, for the relaxed crystal."], "caution": "Some of these results are doubtful; see the notes after them.", "structure": {"cell": {"a": 7.744, "b": 4.635, "c": 9.857}, "sites": [["I", "8f", 0, 0.1555, 0.12]], "relaxed_in": "r²SCAN", "starting_structure": "a measured one from the Crystallography Open Database"}, "values": {"electronic_permittivity": 9.02, "static_permittivity": null, "refractive_index": 3.004, "birefringence": 2.318, "lowest_optical_vibration_at_Γ_in_cm⁻¹": -34, "highest_vibration_at_Γ_without_the_longitudinal_shift_in_cm⁻¹": 175, "highest_vibration_at_Γ_with_the_longitudinal_shift_in_cm⁻¹": 175}, "notes_on_the_results": {"notes": ["Electronic permittivity ε∞, with the ions held: 2.91 along a, 7.95 along b and 16.20 along c, with a mean of 9.02. Well below the gap and above the vibrations, the mean gives a refractive index of 3.004, and the birefringence is 2.318. In r²SCAN, whose gaps are usually too narrow, the least direct gap is only 1.32 eV, so the index and the figures that follow from it may be too large. In our tests r²SCAN's ε∞ was 7% above measurement in GaAs, but 29% in Cu₂O, whose band edge has d states.", "Born charges in e, as means over directions: I 0.00 (principal values −2.02, 0.00 and +2.02).", "The static permittivity is too unsure to count as a result. A vibration at Γ is imaginary, at 34i cm⁻¹, so in r²SCAN the crystal would distort, unless zero-point motion or heat holds it. The ions' response holds only at a minimum. Moving the atoms along the vibration at 34i cm⁻¹ would lower the space group to Cmc2_1. From the electrons and the real vibrations alone, the static permittivity would be 2.91 along a, 13.1 along b and 16.2 along c, with a mean of 10.7.", "Optical vibrations at Γ, without the longitudinal shift, in cm⁻¹: 34i*, 29, 36, 58, 60*, 75, 84, 162, 175. Those marked * are infrared-active. With the field that a long polar wave brings, the polar vibrations reach 76 cm⁻¹ at most, so the highest frequency is still the 175 of one that isn't polar."], "on_the_method": {"caveats": ["In r²SCAN, whose gaps are usually too narrow, the least direct gap is only 1.32 eV, so the index and the figures that follow from it may be too large.", "The static permittivity is too unsure to count as a result. A vibration at Γ is imaginary, at 34i cm⁻¹, so in r²SCAN the crystal would distort, unless zero-point motion or heat holds it."]}}, "run_times": {"this_calculation": ["Our DFT code, r²SCAN DFPT Γ-point phonons, permittivity and Born charges with their ground state (4 atoms, 120 k-points, 720-point non-uniform k-mesh for the field's response in a reduced basis): 4.0 min on 16 vCPUs (AMD EPYC)."]}}